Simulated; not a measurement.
{"formula": "InRhPuO6", "space_group": "P-31c", "property": "orbital make-up of the electronic states", "method": {"name": "r²SCAN+U (U = 1 eV on Pu), with Löwdin's projections of the states", "program": "dft", "known_error": "We haven't tested it with a U on an f shell, and without a U another choice of orbitals often changes a share by 10 to 60% of itself, and typically moves a centre by 0.1 eV, or by 0.3 for an early metal's d and 0.7 for a metal's p."}, "notes": ["The DFT code projects the states on free atoms' orbitals, made orthogonal by Löwdin's method, and our own script averages over energy, so counts and shares are approximate.", "A shell's centre is the mean energy of the middle 80% of its filled states, over all its element's atoms, and its marks are the means around their 10% and 90% points. Its count includes its share of the bonds, so a formally empty shell has one too.", "What a shell has below the lowest energy that is counted, as in the 2s bands of N, O and F, is left out, so its count can be short.", "Energies are from the valence-band top, and states are counted down to −12 eV, or −17 for In 5s. A shell may have gaps between its marks, so its centre is a mean and needn't be a level. Weight in a distant band can pull a mark far out, and the centre too.", "The U lowers the filled states of the shell that it acts on and raises the empty ones, so these figures depend on its size.", "In reality the 5f states of Pu are much changed by spin–orbit coupling and by correlation, which are left out, so their figures are only a rough guide.", "The shares of the highest filled and the lowest empty state are means over any states that are degenerate with them. Those within 0.3 eV can differ, since a flatter band nearby can outweigh that state.", "The rest of the states lies in shells that aren't named, such as most elements' outer s, or in no orbital, as between the atoms. Most metals' empty p shells aren't projected on, so their neighbours' counts and shares take in part of that weight.", "The d shell of Pu is wide enough to take in part of the neighbours' states, so its weight in the filled states can be too high.", "These states are calculated without spin–orbit coupling, which would split In 5p.", "The remaining notes are on the crystal's structure and ground state.", "r²SCAN+U can choose the wrong magnetic order, or give one to a crystal that really has none."], "caution": "The crystal's structure or ground state is in some doubt; see the notes after the results.", "structure": {"cell": {"a": 5.219, "c": 9.476}, "sites": [["In", "2b", 0, 0, 0], ["Rh", "2c", "1/3", "2/3", 0.25], ["Pu", "2d", "2/3", "1/3", 0.25], ["O", "12i", 0.0123, 0.3497, 0.1304]], "relaxed_in": "r²SCAN+U (U = 1 eV on Pu)", "starting_structure": "a calculated one from the Alexandria database"}, "values": {"filled_shells": {"In 5s": {"electrons_per_atom": 0.6, "centre_eV": -6.19, "lower_mark_eV": -11.3, "upper_mark_eV": -2.5}, "In 5p": {"electrons_per_atom": 0.7, "centre_eV": -4.68, "lower_mark_eV": -6.0, "upper_mark_eV": -1.5}, "Rh 4d": {"electrons_per_atom": 7.1, "centre_eV": -2.91, "lower_mark_eV": -5.9, "upper_mark_eV": -0.4}, "Pu 6d": {"electrons_per_atom": 1.5, "centre_eV": -4.59, "lower_mark_eV": -6.4, "upper_mark_eV": -2.3}, "Pu 5f": {"electrons_per_atom": 4.7, "centre_eV": -2.32, "lower_mark_eV": -4.4, "upper_mark_eV": -0.7}, "O 2p": {"electrons_per_atom": 4.7, "centre_eV": -3.59, "lower_mark_eV": -5.9, "upper_mark_eV": -1.4}}, "shares_within_0.3_eV_of_the_valence_band_top_percent": {"Rh 4d": 49, "O 2p": 34, "Pu 5f": 14, "Pu 6d": 1, "the rest": 2}, "shares_within_0.3_eV_of_the_conduction_band_bottom_percent": {"Pu 5f": 75, "O 2p": 17, "Rh 4d": 5, "the rest": 2}, "shares_of_the_highest_filled_state_percent": {"Rh 4d": 53, "O 2p": 29, "Pu 5f": 13, "Pu 6d": 2, "In 5p": 1, "the rest": 3}, "shares_of_the_lowest_empty_state_percent": {"Pu 5f": 76, "O 2p": 17, "Rh 4d": 3, "the rest": 3}}, "ground_state": {"method": "r²SCAN+U", "program": "dft", "energy_above_hull_meV_per_atom": 151, "magnetic_order": "antiferromagnetic"}, "notes_on_the_results": {"notes": ["The remaining notes are on the crystal's structure and ground state.", "The ground state's moments on plutonium are the spins alone, without the orbital moments that spin–orbit coupling brings. The real moments on plutonium, and their order, may be quite different, or they may vanish.", "The electrons with a U may settle in several states, and this is the lowest that a search found in this cell."]}, "run_times": {"this_property": ["r²SCAN+U single point with density of states (18 atoms, 147 k-points, 864-point k-mesh for the density of states, spin-polarised): 95 s on 16 vCPUs (Intel Xeon)."]}}